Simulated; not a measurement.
{"material": "amorphous Si₀.₇P₀.₃O₂.₁₅ on monolayer WSe₂", "family": "amorphous insulators on monolayer channels", "design": {"channel": "WSe2", "host": "Si", "guest": "P", "share": 0.3, "nitrogen": 0}, "what": "one periodic stack of amorphous Si₀.₇P₀.₃O₂.₁₅ and monolayer WSe₂, with two interfaces", "formula": "W12H8O90P12Se24Si28", "method": "A stack is periodic, with one perfect trigonal prismatic sheet of 12 formula units between the two faces of a film of the insulator. The film was melted and quenched alone by the learned potential PET-MAD, with every mass set to 25 u, and four hydrogens on each face, which extra anions balance (two H₂O in an oxide). Restraints kept it within 21 Å, the anions apart, and each hydrogen on an anion near its face. That potential, with D3's dispersion, laid the sheet on the film and set the stack's height. Then r²SCAN+rVV10 relaxed its atoms for up to about eight steps at Γ, and r²SCAN at one other k-point lined up the sheet and the film's middle by the potentials at their atoms. The insulator's edges are medians over 6 cells of the glass alone, which PET-MAD quenched and r²SCAN relaxed. They are from PBE0 with 1/ε∞ of exact exchange, in one snapshot of PET-MAD's zero-point and 300 K vibrations. The sheet is cut from the 2H crystal, as r²SCAN+rVV10 relaxes that. Its edges are the free sheet's in HSE06, each moved as spin–orbit coupling moves r²SCAN's. The code is our DFT code, but for the crystal, the spin–orbit shifts and the glass's ε∞, which are VASP's.", "check_against_measurements": {"summary": "This method failed its check, against 20 barriers for holes by photoemission on MoS₂ and WS₂ of one or more layers. A change of insulator was 1.31 eV off (root mean square), where 0.5 was allowed and predicting no change gives 1.28. The values were 1.0 eV off, and the worst, one each of TiO₂ and ZnO, 2.5 eV. Three changes of channel on silica were 0.95 eV off, against 0.57. Six conduction edges by internal photoemission were from 0.4 eV too low to 1.4 eV too high. These figures are from before hydrogen was tethered to the anions in the melt. The channel's gap, which the barrier for electrons subtracts, is unchecked, as are the density, the permittivity and the bonds.", "properties": {}}, "caveats": ["The barriers rest on the dipoles of the film's faces, which the potential and the assumed amount of hydrogen set, and the standard errors leave that out. The potential feels no long-range field, and nothing keeps a film unpolarised. So a stack's barriers are for the film's middle, between faces whose own can differ by 2 eV. An insulator that is grown on a sheet may meet it quite differently, and its screening of the sheet's gap isn't included.", "A stack has a gap if r²SCAN gives it over 0.3 eV at its one k-point. The others are averaged in, and the mean is unsound if they are the majority.", "By our own rule, a cell is partly crystallised if its cations' strongest Bragg peak is over half a perfect crystal's. Glassy ones have 0.15 to 0.4 of it, and some lie between.", "The hybrid's gaps of these glasses can miss those of real films by about 2 eV either way. Silica's is 9.9 eV against a measured 8.9 (Afanas'ev and Stesmans, 2000).", "The quick quench leaves defects in some films, such as molecules of water, or silicon with under four anions."], "against_photoemission": "This very pair wasn't compared. In the check's SiO₂ on multilayer WSe₂, the insulator's conduction edge over the channel's valence edge is 0.41 eV below one group's measured value. This design may miss by another amount.", "this_stack": {"electron_barrier_ev": 2.435, "hole_barrier_ev": 5.175, "r2scan_gap_at_one_k_point_ev": 0.026}, "mean_of_all_stacks": {"electron_barrier_ev": 2.41, "hole_barrier_ev": 5.197, "percent_with_a_gap": 68.75}, "partly_crystallised": false, "strongest_bragg_peak_of_the_cations": 0.217, "closest_pair_across_without_hydrogen": {"atoms": "Se–O", "angstrom": 3.05}, "hydrogens_on_no_anion": 0, "oxygens_with_two_or_more_hydrogens": 1, "silicons_with_under_four_anions": 0, "quench_ps": 14.4, "structure_from_learned_potential": {"lattice_angstrom": [[11.424, 0.0, 0.0], [-5.712, 9.894, 0.0], [0.0, 0.0, 27.977]], "sites_fractional": [["W", 0.1674, 0.6662, 0.0462], ["Se", 0.8344, 0.3326, 0.9874], ["Se", 0.8338, 0.3329, 0.1058], ["W", 0.3341, 0.0003, 0.0466], ["Se", 0.0005, 0.6665, 0.9869], ["Se", 0.0002, 0.6655, 0.1054], ["W", 0.1674, 0.1673, 0.0467], ["Se", 0.8337, 0.8321, 0.9877], ["Se", 0.8343, 0.8331, 0.1059], ["W", 0.3333, 0.4987, 0.0464], ["Se", 0.0009, 0.1665, 0.9874], ["Se", 0.0003, 0.1666, 0.1062], ["W", 0.5008, 0.8338, 0.0463], ["Se", 0.1677, 0.4995, 0.9868], ["Se", 0.1675, 0.5004, 0.1058], ["W", 0.5003, 0.3327, 0.0466], ["Se", 0.1669, 0.0002, 0.9872], ["Se", 0.1672, 0.0001, 0.106], ["W", 0.6677, 0.6655, 0.0466], ["Se", 0.3341, 0.3327, 0.987], ["Se", 0.334, 0.3333, 0.1062], ["W", 0.8343, 0.9998, 0.0466], ["Se", 0.5013, 0.6663, 0.9873], ["Se", 0.5004, 0.6666, 0.1053], ["W", 0.6669, 0.1659, 0.0466], ["Se", 0.3343, 0.8338, 0.987], ["Se", 0.334, 0.8332, 0.1056], ["W", 0.8336, 0.4992, 0.0463], ["Se", 0.5008, 0.1661, 0.9872], ["Se", 0.5007, 0.1664, 0.1061], ["W", 0.0006, 0.8328, 0.0466], ["Se", 0.667, 0.4992, 0.9869], ["Se", 0.6674, 0.499, 0.106], ["W", 0.0014, 0.3333, 0.0466], ["Se", 0.6681, 0.9995, 0.9871], ["Se", 0.6674, 0.9997, 0.1059], ["Si", 0.9698, 0.8149, 0.5615], ["O", 0.9041, 0.1485, 0.422], ["O", 0.0051, 0.7057, 0.2807], ["Si", 0.1555, 0.8654, 0.4128], ["O", 0.2018, 0.6063, 0.4023], ["O", 0.3919, 0.7706, 0.3457], ["O", 0.9191, 0.3167, 0.609], ["O", 0.8791, 0.9851, 0.8978], ["P", 0.5095, 0.2812, 0.8268], ["P", 0.5455, 0.8646, 0.6088], ["O", 0.6733, 0.7626, 0.4728], ["O", 0.9844, 0.0918, 0.7333], ["P", 0.1256, 0.7265, 0.5049], ["Si", 0.3357, 0.7521, 0.4029], ["O", 0.459, 0.7563, 0.4309], ["O", 0.6347, 0.971, 0.4861], ["O", 0.9859, 0.5461, 0.35], ["Si", 0.8976, 0.2284, 0.5612], ["Si", 0.6503, 0.6057, 0.3452], ["O", 0.2582, 0.7403, 0.498], ["Si", 0.3077, 0.2946, 0.647], ["Si", 0.9205, 0.4301, 0.4895], ["O", 0.2669, 0.3258, 0.2917], ["O", 0.887, 0.822, 0.5146], ["O", 0.2037, 0.0158, 0.7413], ["O", 0.4958, 0.9291, 0.5665], ["O", 0.2549, 0.7053, 0.7433], ["O", 0.2999, 0.8721, 0.4073], ["O", 0.5501, 0.3923, 0.5256], ["O", 0.343, 0.4524, 0.6498], ["O", 0.7039, 0.9239, 0.3937], ["O", 0.4181, 0.2053, 0.7829], ["O", 0.0033, 0.5808, 0.5133], ["O", 0.1202, 0.1582, 0.3702], ["Si", 0.0521, 0.1992, 0.776], ["O", 0.5765, 0.3563, 0.4343], ["O", 0.0692, 0.3645, 0.3664], ["O", 0.4193, 0.5298, 0.2337], ["O", 0.2061, 0.2327, 0.78], ["O", 0.3673, 0.1847, 0.3635], ["O", 0.5531, 0.5534, 0.5936], ["O", 0.6601, 0.351, 0.8059], ["Si", 0.8865, 0.7698, 0.7869], ["Si", 0.959, 0.6688, 0.3376], ["O", 0.9692, 0.1346, 0.8254], ["O", 0.1886, 0.0249, 0.4213], ["O", 0.7332, 0.1315, 0.5559], ["Si", 0.0524, 0.4884, 0.3881], ["O", 0.6551, 0.7535, 0.2087], ["O", 0.6197, 0.5145, 0.7447], ["Si", 0.1809, 0.8713, 0.7584], ["Si", 0.0038, 0.2052, 0.3746], ["O", 0.2505, 0.7664, 0.2786], ["P", 0.2419, 0.1595, 0.3946], ["O", 0.8701, 0.6735, 0.5856], ["O", 0.9403, 0.5286, 0.638], ["O", 0.1521, 0.1913, 0.6324], ["O", 0.0228, 0.7742, 0.7706], ["O", 0.1466, 0.3824, 0.2223], ["P", 0.8754, 0.9868, 0.846], ["O", 0.8573, 0.2128, 0.7012], ["O", 0.5809, 0.6595, 0.6802], ["O", 0.9548, 0.3265, 0.5154], ["Si", 0.8188, 0.5569, 0.6257], ["O", 0.3363, 0.2513, 0.6988], ["O", 0.4792, 0.1997, 0.8701], ["O", 0.6072, 0.6705, 0.3876], ["O", 0.516, 0.4251, 0.8304], ["O", 0.8885, 0.4306, 0.7404], ["O", 0.2344, 0.8075, 0.7159], ["O", 0.0676, 0.8056, 0.3649], ["O", 0.4521, 0.7087, 0.6117], ["O", 0.6218, 0.657, 0.2952], ["P", 0.952, 0.3554, 0.724], ["O", 0.266, 0.5572, 0.296], ["O", 0.671, 0.8905, 0.5724], ["O", 0.8774, 0.8095, 0.4244], ["O", 0.3161, 0.6782, 0.8336], ["O", 0.4708, 0.7638, 0.2646], ["O", 0.5813, 0.9394, 0.6532], ["O", 0.7318, 0.9291, 0.8235], ["O", 0.8713, 0.1103, 0.3406], ["O", 0.7509, 0.5942, 0.4743], ["Si", 0.6582, 0.4308, 0.4835], ["O", 0.1464, 0.8211, 0.2099], ["O", 0.1464, 0.5352, 0.5991], ["Si", 0.854, 0.0673, 0.7019], ["Si", 0.4786, 0.5915, 0.6353], ["Si", 0.4724, 0.3338, 0.393], ["O", 0.4121, 0.2913, 0.6074], ["Si", 0.6946, 0.6423, 0.7087], ["P", 0.0275, 0.4606, 0.6288], ["Si", 0.5486, 0.4114, 0.5833], ["O", 0.0157, 0.9458, 0.5938], ["O", 0.9321, 0.9009, 0.8209], ["Si", 0.662, 0.9761, 0.7811], ["O", 0.0593, 0.4291, 0.681], ["P", 0.7716, 0.0786, 0.3872], ["O", 0.2769, 0.8826, 0.8034], ["Si", 0.5474, 0.6733, 0.2492], ["O", 0.0421, 0.3335, 0.7621], ["O", 0.1074, 0.8134, 0.5443], ["O", 0.9563, 0.4389, 0.4336], ["O", 0.7073, 0.1312, 0.7894], ["O", 0.7619, 0.379, 0.4952], ["Si", 0.0074, 0.0766, 0.6115], ["Si", 0.6596, 0.4951, 0.798], ["O", 0.7213, 0.9618, 0.7302], ["P", 0.1115, 0.7047, 0.2461], ["Si", 0.6107, 0.785, 0.4233], ["P", 0.3447, 0.7127, 0.2961], ["P", 0.6371, 0.9842, 0.5379], ["O", 0.5031, 0.871, 0.7833], ["P", 0.8046, 0.7504, 0.4691], ["O", 0.6861, 0.4234, 0.6054], ["O", 0.8842, 0.0281, 0.6496], ["Si", 0.3436, 0.7873, 0.7921], ["O", 0.9698, 0.1392, 0.5657], ["O", 0.7858, 0.6142, 0.6724], ["O", 0.6846, 0.1374, 0.3858], ["O", 0.7979, 0.7699, 0.7414], ["O", 0.3239, 0.2952, 0.423], ["Si", 0.2897, 0.1768, 0.7498], ["Si", 0.271, 0.4425, 0.2581], ["O", 0.7901, 0.6304, 0.8166], ["O", 0.0808, 0.5772, 0.2241], ["O", 0.7006, 0.1694, 0.8824], ["O", 0.0774, 0.7725, 0.4581], ["O", 0.5427, 0.4431, 0.3517], ["O", 0.8034, 0.6298, 0.3433], ["H", 0.1088, 0.4403, 0.2147], ["H", 0.1981, 0.2356, 0.2833], ["H", 0.6225, 0.74, 0.1758], ["H", 0.138, 0.8962, 0.2216], ["H", 0.7155, 0.1627, 0.8227], ["H", 0.2237, 0.6266, 0.8442], ["H", 0.6205, 0.1793, 0.8846], ["H", 0.7669, 0.2376, 0.9032]]}, "structure_after_r2scan": {"lattice_angstrom": [[11.424, 0.0, 0.0], [-5.712, 9.894, 0.0], [0.0, 0.0, 27.977]], "sites_fractional": [["W", 0.1964, 0.6522, 0.0423], ["Se", 0.863, 0.3185, 0.9832], ["Se", 0.8635, 0.3198, 0.1022], ["W", 0.3626, 0.9855, 0.0429], ["Se", 0.0296, 0.6527, 0.9825], ["Se", 0.0291, 0.6518, 0.1017], ["W", 0.1968, 0.1532, 0.0426], ["Se", 0.8636, 0.8197, 0.9823], ["Se", 0.8633, 0.8191, 0.1022], ["W", 0.3616, 0.4844, 0.0421], ["Se", 0.0301, 0.1527, 0.9829], ["Se", 0.0296, 0.1524, 0.1022], ["W", 0.5297, 0.8206, 0.0424], ["Se", 0.1961, 0.4855, 0.9824], ["Se", 0.1966, 0.4862, 0.1022], ["W", 0.5294, 0.3194, 0.0426], ["Se", 0.1966, 0.9863, 0.9828], ["Se", 0.1958, 0.9861, 0.1021], ["W", 0.6981, 0.6527, 0.042], ["Se", 0.363, 0.3188, 0.9824], ["Se", 0.3629, 0.3195, 0.1024], ["W", 0.8628, 0.9854, 0.0424], ["Se", 0.5299, 0.653, 0.9828], ["Se", 0.5296, 0.6523, 0.1006], ["W", 0.6962, 0.1518, 0.0429], ["Se", 0.3629, 0.8198, 0.9826], ["Se", 0.3624, 0.8185, 0.1024], ["W", 0.8626, 0.4857, 0.0422], ["Se", 0.5294, 0.1518, 0.9835], ["Se", 0.5295, 0.1527, 0.1025], ["W", 0.0293, 0.8191, 0.0424], ["Se", 0.6959, 0.4851, 0.9823], ["Se", 0.6967, 0.4861, 0.1021], ["W", 0.0305, 0.3196, 0.0426], ["Se", 0.6963, 0.986, 0.9828], ["Se", 0.6966, 0.9856, 0.1025], ["Si", 0.9632, 0.8304, 0.5623], ["O", 0.8787, 0.1544, 0.4287], ["O", 0.9984, 0.7088, 0.2802], ["Si", 0.1541, 0.8761, 0.4119], ["O", 0.1905, 0.6087, 0.4032], ["O", 0.378, 0.765, 0.344], ["O", 0.9102, 0.3287, 0.6117], ["O", 0.8645, 0.9892, 0.8972], ["P", 0.5079, 0.298, 0.8315], ["P", 0.5343, 0.8744, 0.6144], ["O", 0.6545, 0.7532, 0.4729], ["O", 0.9859, 0.1048, 0.7346], ["P", 0.1157, 0.7364, 0.5053], ["Si", 0.3261, 0.7526, 0.4016], ["O", 0.4478, 0.7546, 0.43], ["O", 0.6363, 0.9686, 0.4919], ["O", 0.9752, 0.5491, 0.3501], ["Si", 0.894, 0.2431, 0.5634], ["Si", 0.6409, 0.6022, 0.3441], ["O", 0.2475, 0.7464, 0.5026], ["Si", 0.3088, 0.3067, 0.6526], ["Si", 0.9082, 0.4413, 0.4913], ["O", 0.2623, 0.3229, 0.2902], ["O", 0.87, 0.8307, 0.5177], ["O", 0.2012, 0.0223, 0.748], ["O", 0.4915, 0.9361, 0.5691], ["O", 0.2577, 0.6736, 0.7343], ["O", 0.295, 0.874, 0.4069], ["O", 0.5412, 0.4014, 0.5306], ["O", 0.3439, 0.4643, 0.6558], ["O", 0.6933, 0.9268, 0.398], ["O", 0.4168, 0.2201, 0.7881], ["O", 0.9905, 0.5924, 0.5151], ["O", 0.0825, 0.1486, 0.3771], ["Si", 0.0503, 0.2093, 0.7784], ["O", 0.5619, 0.3723, 0.4388], ["O", 0.0497, 0.3649, 0.3709], ["O", 0.401, 0.5231, 0.2312], ["O", 0.2015, 0.239, 0.7854], ["O", 0.4018, 0.1745, 0.3691], ["O", 0.551, 0.5667, 0.5984], ["O", 0.6586, 0.3685, 0.8105], ["Si", 0.8912, 0.7835, 0.7894], ["Si", 0.9524, 0.6746, 0.3374], ["O", 0.9576, 0.1448, 0.826], ["O", 0.1858, 0.0305, 0.419], ["O", 0.7304, 0.1386, 0.5591], ["Si", 0.0394, 0.4929, 0.3897], ["O", 0.642, 0.7434, 0.2077], ["O", 0.6173, 0.5311, 0.7492], ["Si", 0.1763, 0.867, 0.7517], ["Si", 0.981, 0.2045, 0.3809], ["O", 0.2406, 0.7622, 0.2755], ["P", 0.2322, 0.1486, 0.3786], ["O", 0.8712, 0.6943, 0.5906], ["O", 0.9417, 0.5444, 0.6401], ["O", 0.1551, 0.2073, 0.6345], ["O", 0.0221, 0.7796, 0.7739], ["O", 0.1249, 0.369, 0.2243], ["P", 0.8685, 0.9939, 0.8452], ["O", 0.8569, 0.2251, 0.7049], ["O", 0.5839, 0.6771, 0.6836], ["O", 0.9467, 0.341, 0.5178], ["Si", 0.8202, 0.5734, 0.6289], ["O", 0.3295, 0.2585, 0.7043], ["O", 0.4794, 0.2192, 0.8755], ["O", 0.5989, 0.6735, 0.385], ["O", 0.5141, 0.442, 0.8348], ["O", 0.8893, 0.442, 0.7442], ["O", 0.1941, 0.8134, 0.7011], ["O", 0.0624, 0.8082, 0.3648], ["O", 0.4449, 0.7184, 0.6171], ["O", 0.6035, 0.6452, 0.2936], ["P", 0.9532, 0.3683, 0.7269], ["O", 0.2518, 0.5516, 0.2947], ["O", 0.6663, 0.9005, 0.581], ["O", 0.8656, 0.8083, 0.4274], ["O", 0.3087, 0.663, 0.8277], ["O", 0.4584, 0.7568, 0.2633], ["O", 0.5614, 0.9519, 0.6579], ["O", 0.729, 0.9302, 0.8201], ["O", 0.8416, 0.1226, 0.3475], ["O", 0.7469, 0.6005, 0.4814], ["Si", 0.6448, 0.4364, 0.4868], ["O", 0.1292, 0.8061, 0.2059], ["O", 0.1416, 0.5393, 0.6002], ["Si", 0.8563, 0.0811, 0.7032], ["Si", 0.4767, 0.6043, 0.6405], ["Si", 0.4679, 0.3245, 0.3915], ["O", 0.4168, 0.3056, 0.6144], ["Si", 0.6954, 0.6571, 0.7126], ["P", 0.0242, 0.472, 0.631], ["Si", 0.5482, 0.4253, 0.5878], ["O", 0.0159, 0.9659, 0.5927], ["O", 0.9385, 0.9185, 0.8221], ["Si", 0.6483, 0.9664, 0.778], ["O", 0.0554, 0.4384, 0.6826], ["P", 0.7471, 0.0816, 0.3946], ["O", 0.2798, 0.867, 0.7917], ["Si", 0.5319, 0.6635, 0.2476], ["O", 0.0454, 0.3463, 0.7638], ["O", 0.0973, 0.8276, 0.5429], ["O", 0.9445, 0.4529, 0.4358], ["O", 0.6752, 0.1156, 0.7885], ["O", 0.7487, 0.3833, 0.498], ["Si", 0.0112, 0.0964, 0.6124], ["Si", 0.6573, 0.5125, 0.8026], ["O", 0.7207, 0.9694, 0.7275], ["P", 0.0974, 0.6978, 0.2452], ["Si", 0.5991, 0.7814, 0.4225], ["P", 0.332, 0.7066, 0.2945], ["P", 0.6356, 0.989, 0.543], ["O", 0.498, 0.8449, 0.778], ["P", 0.7917, 0.752, 0.4719], ["O", 0.69, 0.4409, 0.6068], ["O", 0.8875, 0.0481, 0.6502], ["Si", 0.3336, 0.7604, 0.7811], ["O", 0.9746, 0.162, 0.5673], ["O", 0.7815, 0.6215, 0.6764], ["O", 0.6473, 0.1247, 0.3974], ["O", 0.8023, 0.7851, 0.7439], ["O", 0.3117, 0.2944, 0.4058], ["Si", 0.2847, 0.1813, 0.7552], ["Si", 0.2555, 0.4342, 0.2575], ["O", 0.7876, 0.6485, 0.8207], ["O", 0.06, 0.5658, 0.2257], ["O", 0.682, 0.1529, 0.8811], ["O", 0.0735, 0.779, 0.4572], ["O", 0.5481, 0.4418, 0.352], ["O", 0.7992, 0.642, 0.3415], ["H", 0.0842, 0.4242, 0.2168], ["H", 0.1839, 0.2344, 0.2922], ["H", 0.615, 0.7283, 0.1743], ["H", 0.151, 0.8958, 0.2159], ["H", 0.6847, 0.1407, 0.8228], ["H", 0.2185, 0.5882, 0.831], ["H", 0.6103, 0.1752, 0.885], ["H", 0.7596, 0.2224, 0.8978]]}, "definitions": "The barrier for holes is the channel's valence edge less the insulator's, and that for electrons is the insulator's conduction edge less the channel's. By our own rule, the glass's valence edge passes over one filled level for every 20 anions, which in oxides usually puts it 0.2 to 0.7 eV under the highest, and with nitrogen can put it further. Its conduction edge passes over up to as many empty levels that are spread over fewer than ten atoms.", "run_times": ["r²SCAN and HSE06 on the channel in our DFT code, 2 runs (3 to 12 atoms): 24 to 45 s each on 16 vCPUs (AMD EPYC, Intel Xeon).", "melt, quench and vibrations of the glass with PET-MAD, 6 runs (107 atoms): 1,689 to 2,292 s each on 4 vCPUs (AMD EPYC).", "r²SCAN relaxation of the glass in our DFT code, 6 runs (107 atoms): 137 to 376 s each on 16 vCPUs (AMD EPYC).", "levels of the glass in our DFT code, once with HSE06 and twice with dielectric-dependent PBE0, 6 runs (107 atoms): 205 to 397 s each on 16 vCPUs (AMD EPYC, Intel Xeon).", "melt and quench of the film with PET-MAD, 16 runs (138 atoms): 915 to 2,946 s each on 4 vCPUs (AMD EPYC, Intel Xeon).", "relaxation of the sheet on the film with PET-MAD and D3, 16 runs (174 atoms): 350 to 771 s each on 4 vCPUs (AMD EPYC).", "r²SCAN+rVV10 relaxation of the stack in our DFT code, 16 runs (174 atoms): 78 to 376 s each on 16 vCPUs (AMD EPYC, Intel Xeon)."]}